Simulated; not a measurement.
{"formula": "Li2Ag2ZnF6", "space_group": "C2/m", "property": "relaxed structure and formation energy", "method": {"name": "r²SCAN", "program": "dft", "known_error": "On oxides and halides in our tests, it missed measured formation enthalpies by 0.07 eV per atom and volumes by 1% on average. Its competing phases and elements may have used any of our builds. Put on one zero, their energies agreed within 0.13 meV per atom in nine of ten, but about one magnetic run in fifty ended in another state."}, "notes": ["A learned potential took the relaxation's first steps, and DFT finished it. No distortion of lower symmetry was looked for, except any that an order of spins or orbitals brings, so the crystal may be unstable against one.", "The hull is built from a list of measured and predicted phases of these elements, in the same method. Most of those were relaxed by a learned potential and then loosely by DFT, which in a few left the potential's cell as it was.", "In our tests the cohesive energies of 22 transition metals missed by 0.4 eV per atom on average, and a compound carries its elements' errors in proportion.", "A label such as F1 counts that element's sites, in the structure's order.", "The formation energy is relative to bcc Li, fcc Ag, hcp Zn and F₂ molecules.", "Our list of phases has no other structure of this formula, so none was compared.", "r²SCAN puts Cu's and Ag's filled d levels too high, so such a compound's gap is typically 1 to 2 eV too narrow, and can close."], "structure": {"cell": {"a": 5.154, "b": 8.856, "c": 6.063, "beta": 107.94}, "sites": [["Li", "4g", 0, 0.3354, 0], ["Ag", "4h", 0, 0.1709, 0.5], ["Zn", "2a", 0, 0, 0], ["F", "4i", 0.2624, 0, 0.8131], ["F", "8j", 0.2285, 0.1698, 0.1877]], "relaxed_in": "r²SCAN", "before_relaxation": {"source": "a calculated one from the Alexandria database", "space_group": "C2/m", "cell": {"a": 5.301, "b": 9.073, "c": 6.193, "beta": 109.19}, "sites": [["Li", "4g", 0, 0.335, 0], ["Ag", "4h", 0, 0.1733, 0.5], ["Zn", "2a", 0, 0, 0], ["F", "4i", 0.2561, 0, 0.8125], ["F", "8j", 0.231, 0.1692, 0.1873]]}}, "values": {"formation_energy_eV_per_atom": -2.256, "energy_above_hull_meV_per_atom": 30, "cohesive_energy_eV_per_atom": 3.68, "band_gap_eV": 2.32, "gap_is_direct": false, "least_direct_gap_eV": 2.46, "density_g_per_cm3": 5.16, "volume_Å3_per_atom": 11.97, "magnetic_order": "none", "dimensions_of_bonding": 3, "is_polar": false, "nearest_neighbours_Å": {"Li–F": 2.0, "Zn–F": 2.01, "Ag–F": 2.43}, "neighbours": {"Li": "6 F (2 at 2.00, 2 at 2.01 and 2 at 2.06 Å) [LiF₆ octahedron, angles 85 to 96°]", "Ag": "6 F (2 at 2.43, 2 at 2.48 and 2 at 2.52 Å) and 3 Ag (2 at 2.93 and 1 at 3.03 Å)", "Zn": "6 F (2 at 2.01 and 4 at 2.03 Å) [ZnF₆ octahedron, angles 84 to 96°]", "F1": "2 Li at 2.01 Å, 1 Zn at 2.01 Å and 2 Ag at 2.48 Å", "F2": "2 Li at 2.00 and 2.06 Å, 1 Zn at 2.03 Å and 2 Ag at 2.43 and 2.52 Å"}, "shortest_distances_of_other_pairs_Å": {"Li–Li": 2.92, "Li–Zn": 2.96, "Li–Ag": 3.32, "Ag–Zn": 3.39}, "lowest_mixture_of_other_formulas": [{"formula": "Ag2ZnF4", "space_group": "Pbam", "share_of_atoms": 0.636, "formation_energy_eV_per_atom": -1.78, "structure_is_from": "OQMD"}, {"formula": "LiF", "space_group": "Fm-3m", "share_of_atoms": 0.364, "formation_energy_eV_per_atom": -3.171, "structure_is_from": "the Materials Project"}], "energy_above_that_mixture_meV_per_atom": 30}, "notes_on_the_results": {"notes": ["Through its 6 F, Li shares edges with 3 Li, 4 Ag and 3 Zn, and corners with 4 Ag. Through its 6 F, Ag shares edges with 4 Li, 3 Ag and 2 Zn, and corners with 4 Li and 2 Zn. Through its 6 F, Zn shares edges with 6 Li and 4 Ag, and corners with 4 Ag.", "No moments survive from a start with parallel spins.", "The band gap is indirect, from the zone-boundary point k = (0, 1, 0) to Γ. The least direct gap lies at Γ. Here k is in the reciprocal axes of the conventional cell."]}, "run_times": {"relaxation_and_ground_state": ["The learned potential PET-MAD, first guess at the structure, which DFT may not use (11 atoms): 14 s on 4 vCPUs (AMD EPYC).", "r²SCAN single point, 2 runs (11 atoms): 12 s (63 k-points, spin-polarised) and 27 s (294 k-points) on 4 vCPUs (Intel Xeon).", "r²SCAN relaxation (11 atoms, 63 k-points, 5 steps): 24 s on 4 vCPUs (Intel Xeon).", "r²SCAN single point with band energies (11 atoms, 63 k-points, bands at 151 k-points): 13 s on 16 vCPUs (Intel Xeon).", "r²SCAN single point with band energies (11 atoms, 63 k-points, bands at 19 k-points): 14 s on 4 vCPUs (Intel Xeon).", "Together these used 9.5 vCPU-minutes."]}}